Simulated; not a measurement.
{"formula": "ZrNbFe2", "space_group": "Fm-3m", "property": "relaxed structure and formation energy", "method": {"name": "r²SCAN", "program": "dft", "known_error": "On magnetic metals in our tests, it missed measured formation enthalpies by 0.08 eV per atom and volumes by 2% on average. Its competing phases and elements may have used any of our builds. Put on one zero, their energies agreed within 0.13 meV per atom in nine of ten, but about one magnetic run in fifty ended in another state."}, "notes": ["A learned potential took the relaxation's first steps, and DFT finished it. No distortion of lower symmetry was looked for, except any that an order of spins or orbitals brings, so the crystal may be unstable against one.", "The hull is built from a list of measured and predicted phases of these elements, in the same method. Most of those were relaxed by a learned potential and then loosely by DFT, which in a few left the potential's cell as it was.", "In our tests the cohesive energies of 22 transition metals missed by 0.4 eV per atom on average, and a compound carries its elements' errors in proportion.", "The states at the Fermi level are averaged over about 0.1 eV.", "The formation energy is relative to ω-Zr (lower in r²SCAN than its usual form), bcc Nb and ferromagnetic bcc Fe.", "Our list of phases has no other structure of this formula, so none was compared.", "r²SCAN puts the magnetic metals Cr, Fe and Co too low in energy beside many of their compounds, so one that has been made can seem unstable, most of all where that element is among its competing phases. In our tests, the formation energies of CoSb, Co₂P, Zr₂Co, HfCo₂, FeGe, FeSi and Cr₃Si lay about 0.1 to 0.2 eV per atom above measured ones, but those of Pt's alloys with Cr or Fe (CrPt₃, FePt, FePt₃ and Fe₃Pt) lay about as far below.", "r²SCAN can give a metal moments that are too large, or that the real one lacks, and can choose the wrong order."], "caution": "Some of these results are doubtful; see the notes after them.", "structure": {"cell": {"a": 6.26}, "sites": [["Zr", "4a", 0, 0, 0], ["Nb", "4b", 0.5, 0.5, 0.5], ["Fe", "8c", 0.25, 0.25, 0.25]], "relaxed_in": "r²SCAN", "before_relaxation": {"source": "a calculated one from the Alexandria database", "space_group": "Fm-3m", "cell": {"a": 6.248}, "sites": [["Zr", "4a", 0, 0, 0], ["Nb", "4b", 0.5, 0.5, 0.5], ["Fe", "8c", 0.25, 0.25, 0.25]]}}, "values": {"formation_energy_eV_per_atom": 0.026, "energy_above_hull_meV_per_atom": 176, "cohesive_energy_eV_per_atom": 5.34, "band_gap_eV": 0.0, "states_at_fermi_level_per_eV_per_atom": 0.72, "unenhanced_sommerfeld_coefficient_mJ_per_K2_per_mol_of_atoms": 1.7, "density_g_per_cm3": 8.01, "volume_Å3_per_atom": 15.33, "magnetic_order": "antiferromagnetic", "kind_of_order_is_decided_in_this_method": true, "net_moment_μB_per_formula_unit": 0.0, "dimensions_of_bonding": 3, "is_polar": false, "nearest_neighbours_Å": {"Nb–Fe": 2.71, "Zr–Fe": 2.71}, "neighbours": {"Zr": "8 Fe at 2.71 Å and 6 Nb at 3.13 Å", "Nb": "8 Fe at 2.71 Å and 6 Zr at 3.13 Å", "Fe": "4 Zr at 2.71 Å, 4 Nb at 2.71 Å and 6 Fe at 3.13 Å"}, "lowest_mixture_of_other_formulas": [{"formula": "ZrFe2", "space_group": "Fd-3m", "share_of_atoms": 0.75, "formation_energy_eV_per_atom": -0.199, "structure_is_from": "the Materials Project"}, {"formula": "Nb", "share_of_atoms": 0.25}], "energy_above_that_mixture_meV_per_atom": 176}, "notes_on_the_results": {"notes": ["In its magnetic order, a distortion strains the crystal by up to 1.6%, which is averaged out in the structure that is given."]}, "run_times": {"relaxation_and_ground_state": ["The learned potential PET-OMat, first guess at the structure, which DFT may not use (4 atoms): 10 s on 4 vCPUs (AMD EPYC).", "r²SCAN single point, 2 runs (4 atoms, spin-polarised): 10 s (432 k-points, light settings) and 12 s (6×6×6 k-mesh) on 4 vCPUs (Intel Xeon).", "r²SCAN relaxation (4 atoms, 9×9×9 k-mesh, spin-polarised, 13 steps): 25 s on 4 vCPUs (Intel Xeon).", "r²SCAN relaxation, 4 runs (spin-polarised): from 7 s (4 atoms, 15×15×15 k-mesh, 5 steps) to 19 s (4 atoms, 3,456 k-points, 7 steps) on 16 vCPUs, summing to 43 s.", "r²SCAN single point, 14 runs (light settings): from 5 s (4 atoms, 8×8×8 k-mesh, spin-polarised) to 21 s (8 atoms, 256 k-points, spin-polarised) on 4 vCPUs (Intel Xeon), summing to 2.5 min.", "r²SCAN single point (8 atoms, 1,728 k-points, spin-polarised): 48 s on 16 vCPUs (Intel Xeon).", "r²SCAN single point with band energies (8 atoms, 1,728 k-points, bands at 186 k-points, spin-polarised): 20 s on 16 vCPUs (AMD EPYC).", "Together these used 43 vCPU-minutes."]}}